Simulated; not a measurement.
{"formula": "V2MoO8", "space_group": "C2/m", "property": "shifts of the vibrations at Γ with pressure", "method": {"name": "harmonic modes at Γ, from force constants by perturbation theory in r²SCAN, in cells with 1% less and more volume, with the shape and atoms relaxed", "program": "The DFT code, with our own scripts for the modes and their slopes", "known_error": "In our tests on 14 insulators without moments, half of 62 measured slopes, all under 10 cm⁻¹ per GPa, were met within 0.4, and nine in ten within 1.1."}, "notes": ["A Grüneisen parameter is −d ln ν/d ln V, and a slope is that times the frequency over the bulk modulus, both at zero pressure and 0 K.", "A line whose frequency is imaginary or zero is given no shift.", "In our tests, two codes' Grüneisen parameters differed by up to 0.15 for lines above 170 cm⁻¹, and mostly by up to 0.4 for those from 90 to 150, and none under 90 was compared. For a line near 90 cm⁻¹ that pressure softens fast, they were −5.9 and −4.4.", "Polar modes are taken at their transverse frequencies.", "The cell's angles change too, so the axes' changes needn't add up to the volume's.", "A negative frequency is an imaginary one.", "The remaining notes are on the crystal's structure and ground state.", "A real form can lie above another if it is made at high pressure or temperature. DFT can also misrank two forms, as r²SCAN puts rutile above anatase, and hcp Co above bcc."], "caution": "Some of these results are doubtful; see the notes after them.", "values": {"highest_mode_slope_cm-1_per_GPa": null, "highest_mode_gruneisen_parameter": null, "least_gruneisen_parameter_of_modes_from_50_cm-1": null, "modes": [{"frequency_cm-1": -492, "symmetry": "Bu", "allowed_in": "infrared", "gruneisen_parameter": null, "slope_cm-1_per_GPa": null, "kinetic_energy_and_motion": "O 65%, Mo 35%"}, {"frequency_cm-1": -323, "symmetry": "Au", "allowed_in": "infrared", "gruneisen_parameter": null, "slope_cm-1_per_GPa": null, "kinetic_energy_and_motion": "O 58%, Mo 42%"}, {"frequency_cm-1": -96, "symmetry": "Bu", "allowed_in": "infrared", "gruneisen_parameter": null, "slope_cm-1_per_GPa": null, "kinetic_energy_and_motion": "O 64%, Mo 23%"}, {"frequency_cm-1": 73, "symmetry": "Au", "allowed_in": "infrared", "gruneisen_parameter": null, "slope_cm-1_per_GPa": null, "kinetic_energy_and_motion": "V 37%, O 36%, Mo 28%"}, {"frequency_cm-1": 75, "symmetry": "Bg", "allowed_in": "Raman", "gruneisen_parameter": null, "slope_cm-1_per_GPa": null, "kinetic_energy_and_motion": "V 98%"}, {"frequency_cm-1": 89, "symmetry": "Bu", "allowed_in": "infrared", "gruneisen_parameter": null, "slope_cm-1_per_GPa": null, "kinetic_energy_and_motion": "O 47%, Mo 31%, V 23%"}, {"frequency_cm-1": 172, "symmetry": "Au", "allowed_in": "infrared", "gruneisen_parameter": null, "slope_cm-1_per_GPa": null, "kinetic_energy_and_motion": "O 68%, V 32%"}, {"frequency_cm-1": 172, "symmetry": "Ag", "allowed_in": "Raman", "gruneisen_parameter": null, "slope_cm-1_per_GPa": null, "kinetic_energy_and_motion": "V 59%, O 41%"}, {"frequency_cm-1": 219, "symmetry": "Au", "allowed_in": "infrared", "gruneisen_parameter": null, "slope_cm-1_per_GPa": null, "kinetic_energy_and_motion": "O 100%"}, {"frequency_cm-1": 230, "symmetry": "Bu", "allowed_in": "infrared", "gruneisen_parameter": null, "slope_cm-1_per_GPa": null, "kinetic_energy_and_motion": "O 85%"}, {"frequency_cm-1": 246, "symmetry": "Ag", "allowed_in": "Raman", "gruneisen_parameter": null, "slope_cm-1_per_GPa": null, "kinetic_energy_and_motion": "O 84%, V 16%"}, {"frequency_cm-1": 247, "symmetry": "Bg", "allowed_in": "Raman", "gruneisen_parameter": null, "slope_cm-1_per_GPa": null, "kinetic_energy_and_motion": "O 98%"}, {"frequency_cm-1": 260, "symmetry": "Bu", "allowed_in": "infrared", "gruneisen_parameter": null, "slope_cm-1_per_GPa": null, "kinetic_energy_and_motion": "O 93%"}, {"frequency_cm-1": 286, "symmetry": "Bg", "allowed_in": "Raman", "gruneisen_parameter": null, "slope_cm-1_per_GPa": null, "kinetic_energy_and_motion": "O 99%"}, {"frequency_cm-1": 300, "symmetry": "Bu", "allowed_in": "infrared", "gruneisen_parameter": null, "slope_cm-1_per_GPa": null, "kinetic_energy_and_motion": "O 86%"}, {"frequency_cm-1": 331, "symmetry": "Ag", "allowed_in": "Raman", "gruneisen_parameter": null, "slope_cm-1_per_GPa": null, "kinetic_energy_and_motion": "O 95%"}, {"frequency_cm-1": 341, "symmetry": "Bu", "allowed_in": "infrared", "gruneisen_parameter": null, "slope_cm-1_per_GPa": null, "kinetic_energy_and_motion": "O 85%"}, {"frequency_cm-1": 368, "symmetry": "Ag", "allowed_in": "Raman", "gruneisen_parameter": null, "slope_cm-1_per_GPa": null, "kinetic_energy_and_motion": "O 79%, V 21%"}, {"frequency_cm-1": 398, "symmetry": "Au", "allowed_in": "infrared", "gruneisen_parameter": null, "slope_cm-1_per_GPa": null, "kinetic_energy_and_motion": "O 100%"}, {"frequency_cm-1": 418, "symmetry": "Ag", "allowed_in": "Raman", "gruneisen_parameter": null, "slope_cm-1_per_GPa": null, "kinetic_energy_and_motion": "V 66%, O 34%"}, {"frequency_cm-1": 422, "symmetry": "Bu", "allowed_in": "infrared", "gruneisen_parameter": null, "slope_cm-1_per_GPa": null, "kinetic_energy_and_motion": "O 78%, V 20%"}, {"frequency_cm-1": 478, "symmetry": "Bu", "allowed_in": "infrared", "gruneisen_parameter": null, "slope_cm-1_per_GPa": null, "kinetic_energy_and_motion": "O 95%"}, {"frequency_cm-1": 507, "symmetry": "Ag", "allowed_in": "Raman", "gruneisen_parameter": null, "slope_cm-1_per_GPa": null, "kinetic_energy_and_motion": "O 97%"}, {"frequency_cm-1": 524, "symmetry": "Bu", "allowed_in": "infrared", "gruneisen_parameter": null, "slope_cm-1_per_GPa": null, "kinetic_energy_and_motion": "O 49%, V 29%, Mo 22%"}, {"frequency_cm-1": 549, "symmetry": "Au", "allowed_in": "infrared", "gruneisen_parameter": null, "slope_cm-1_per_GPa": null, "kinetic_energy_and_motion": "O 99%"}, {"frequency_cm-1": 612, "symmetry": "Bg", "allowed_in": "Raman", "gruneisen_parameter": null, "slope_cm-1_per_GPa": null, "kinetic_energy_and_motion": "O 100%"}, {"frequency_cm-1": 711, "symmetry": "Bu", "allowed_in": "infrared", "gruneisen_parameter": null, "slope_cm-1_per_GPa": null, "kinetic_energy_and_motion": "O 94%"}, {"frequency_cm-1": 945, "symmetry": "Ag", "allowed_in": "Raman", "gruneisen_parameter": null, "slope_cm-1_per_GPa": null, "kinetic_energy_and_motion": "O 86%; stretches V–O"}, {"frequency_cm-1": 951, "symmetry": "Bu", "allowed_in": "infrared", "gruneisen_parameter": null, "slope_cm-1_per_GPa": null, "kinetic_energy_and_motion": "O 80%, V 20%; stretches V–O"}, {"frequency_cm-1": 969, "symmetry": "Ag", "allowed_in": "Raman", "gruneisen_parameter": null, "slope_cm-1_per_GPa": null, "kinetic_energy_and_motion": "O 85%, V 15%; stretches V–O"}], "bulk_modulus_GPa": 168, "percent_change_of_axes_for_1_percent_of_volume": {"a": 0.29, "b": 0.25, "c": 0.46}}, "structure": {"cell": {"a": 19.188, "b": 3.71, "c": 3.857, "beta": 90.21}, "sites": [["V", "4i", 0.1896, 0, 0.0909], ["Mo", "2a", 0, 0, 0], ["O", "2b", 0, 0.5, 0], ["O", "2c", 0, 0, 0.5], ["O", "4i", 0.0987, 0, 0.0044], ["O", "4i", 0.189, 0, 0.5025], ["O", "4i", 0.2913, 0, 0.9935]], "relaxed_in": "r²SCAN", "starting_structure": "a calculated one from the Materials Project"}, "ground_state": {"method": "r²SCAN", "program": "dft", "energy_above_hull_meV_per_atom": 74, "magnetic_order": "none"}, "notes_on_the_results": {"notes": ["In frozen waves, with the same functional and other k-points, the mode nearest to the one at 323i cm⁻¹ lies at 301i, so that frequency is doubtful.", "An imaginary frequency means that in r²SCAN the crystal would distort along that vibration. Moving the atoms along the vibration at 492i cm⁻¹ would lower the space group to Cm.", "No shift counts as a value, since the structure is unstable as calculated.", "Its harmonic spectrum, by frozen waves, has a mode of 474i cm⁻¹ at Γ, so the crystal may distort at 0 K, and all of this is for the undistorted structure.", "The remaining notes are on the crystal's structure and ground state.", "Another structure of this formula, one from the Materials Project in space group Cm, lies 48 meV per atom below the crystal.", "In r²SCAN, a gap as narrow as this crystal's is often half the real one, or less."]}, "run_times": {"this_property": ["r²SCAN relaxation in a fixed cell, 9 runs (11 atoms, 280 k-points): from 6 s (1 step) to 15 s (4 steps) on 16 vCPUs (AMD EPYC), summing to 93 s.", "r²SCAN DFPT Γ-point phonons with their ground state, 3 runs (11 atoms, 160 k-points): 27 to 35 s each on 16 vCPUs (AMD EPYC), summing to 92 s.", "Together these used 49 vCPU-minutes."]}}